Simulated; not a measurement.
{"formula": "CsTi2(PO3F)2(PO4)F2", "space_group": "P2/c", "property": "orbital make-up of the electronic states", "method": {"name": "r²SCAN, with Löwdin's projections of the states", "program": "our DFT code", "known_error": "In our tests on 61 crystals, our DFT code and VASP agreed within 0.05 eV on a centre and 1 point on a share nine times in ten, but another choice of orbitals often changes a share by 10 to 60% of itself, and typically moves a centre by 0.1 eV, or by 0.3 for an early metal's d and 0.7 for a metal's p."}, "notes": ["Our DFT code projects the states on free atoms' orbitals, made orthogonal by Löwdin's method, and our own script averages over energy, so counts and shares are approximate.", "A shell's centre is the mean energy of the middle 80% of its filled states, over all its element's atoms, and its marks are the means around their 10% and 90% points. Its count includes its share of the bonds, so a formally empty shell has one too.", "What a shell has below the lowest energy that is counted, as in the 2s bands of N, O and F, is left out, so its count can be short.", "Energies are from the valence-band top, and states are counted down to −12 eV, or −17 for Cs 5p. A shell may have gaps between its marks, so its centre is a mean and needn't be a level. Weight in a distant band can pull a mark far out, and the centre too.", "The shares of the highest filled and the lowest empty state are means over any states that are degenerate with them. Those within 0.3 eV can differ, since a flatter band nearby can outweigh that state.", "The rest of the states lies in shells that aren't named, such as most elements' outer s, or in no orbital, as between the atoms. Most metals' empty p shells aren't projected on, so their neighbours' counts and shares take in part of that weight.", "The empty d shell of Cs isn't projected on, so the other atoms' shares take in part of that weight.", "These states are calculated without spin–orbit coupling, which would split Cs 5p.", "The remaining notes are on the crystal's structure and ground state.", "In a wide-gap oxide of Ti, V, Nb, Ta, Mo or W, the gap in r²SCAN is typically 0 to 15% below the measured edge of absorption, by our tests."], "values": {"filled_shells": {"Cs 5p": {"electrons_per_atom": 6.0, "centre_eV": -5.57, "lower_mark_eV": -5.9, "upper_mark_eV": -4.6}, "Ti 3d": {"electrons_per_atom": 1.9, "centre_eV": -3.95, "lower_mark_eV": -6.8, "upper_mark_eV": -1.5}, "P 3p": {"electrons_per_atom": 1.0, "centre_eV": -5.15, "lower_mark_eV": -6.5, "upper_mark_eV": -2.1}, "O 2p": {"electrons_per_atom": 5.0, "centre_eV": -2.76, "lower_mark_eV": -6.3, "upper_mark_eV": -0.5}, "F 2p": {"electrons_per_atom": 5.5, "centre_eV": -3.86, "lower_mark_eV": -6.8, "upper_mark_eV": -2.0}}, "shares_within_0.3_eV_of_the_valence_band_top_percent": {"O 2p": 96, "F 2p": 1, "Ti 3d": 1, "the rest": 1}, "shares_within_0.3_eV_of_the_conduction_band_bottom_percent": {"Ti 3d": 82, "O 2p": 9, "F 2p": 3, "P 3p": 3, "the rest": 3}, "shares_of_the_highest_filled_state_percent": {"O 2p": 99, "the rest": 1}, "shares_of_the_lowest_empty_state_percent": {"Ti 3d": 83, "O 2p": 8, "P 3p": 4, "F 2p": 1, "the rest": 3}}, "structure": {"cell": {"a": 8.579, "b": 8.425, "c": 8.795, "beta": 93.87}, "sites": [["Cs", "2e", 0, 0.1001, 0.25], ["Ti", "4g", 0.3403, 0.2451, 0.9618], ["P", "2f", 0.5, 0.0404, 0.25], ["P", "4g", 0.3057, 0.3929, 0.5996], ["O", "4g", 0.2702, 0.4345, 0.0654], ["O", "4g", 0.3068, 0.3586, 0.7677], ["O", "4g", 0.4073, 0.0616, 0.8556], ["O", "4g", 0.3818, 0.1435, 0.1561], ["O", "4g", 0.4434, 0.3284, 0.5218], ["F", "4g", 0.1404, 0.1682, 0.9486], ["F", "4g", 0.1623, 0.3001, 0.5257]], "relaxed_in": "r²SCAN", "starting_structure": "a calculated one from the Materials Project"}, "ground_state": {"method": "r²SCAN", "program": "our DFT code", "energy_above_hull_meV_per_atom": 0, "magnetic_order": "none"}, "notes_on_the_results": {"notes": ["The highest energy at which Cs 5p holds most of the states is −5.45 eV, with no empty range between that and the next filled states."]}, "run_times": {"this_property": ["Our DFT code, r²SCAN single point with density of states (40 atoms, 3×3×3 k-mesh, 7×7×7 k-mesh for the density of states): 87 s on 16 vCPUs (AMD EPYC)."]}}